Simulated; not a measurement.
{"formula": "Pd2MnSn", "space_group": "Fm-3m", "property": "phonon-limited electrical resistivity", "method": {"name": "An attempt at harmonic phonons and their coupling to each spin's electrons by linear response in PBEsol, without spin–orbit coupling", "program": "dft", "known_error": "It leaves out magnons and disorder of the spins, and in our tests it gave 0.24 to 0.79 times the measured resistivities of seven magnets that are ordered at 300 K, and Fe's current a polarisation of 21%, against 77% measured in a film (arXiv:2412.20531)."}, "notes": ["It's in PBEsol since the DFT code's linear response in r²SCAN doesn't take magnets.", "The remaining notes are on the crystal's structure and ground state.", "r²SCAN can give a metal moments that are too large, or that the real one lacks, and can choose the wrong order."], "structure": {"cell": {"a": 6.39}, "sites": [["Pd", "8c", 0.25, 0.25, 0.25], ["Mn", "4a", 0, 0, 0], ["Sn", "4b", 0.5, 0.5, 0.5]], "relaxed_in": "r²SCAN", "starting_structure": "a measured one from the Crystallography Open Database"}, "values": {"resistivity_300K_microohm_cm": null}, "measured": ["The measured Curie temperature is 189 K (Webster and Tebble, Philosophical Magazine, 1967)."], "ground_state": {"method": "r²SCAN", "program": "dft", "energy_above_hull_meV_per_atom": 0, "magnetic_order": "ferromagnetic"}, "notes_on_the_results": {"notes": ["No value is given. In PBEsol it has an imaginary harmonic phonon, of 0.6i meV at q = (0.5, 0.5, 0) in the reciprocal axes of the cell that is given, which is small enough to be an error of the meshes or the functional. In that phonon, Pd has 58% of the atoms' mean square displacement, Sn 25% and Mn 17%. Of the mean square motion between Pd and its nearest neighbours (Sn and Mn), 1% is along the bonds and the rest across them. The interpolated phonons have a larger imaginary one, of 1.0i meV at q = (0.54, 0.54, 0) in the reciprocal axes of the cell that is given, which may be a real instability or the interpolation's fault. There were 3 runs, in which the phonons' mesh, the k-points and the Fermi surface's mesh stood for supercells of the following widths. At 13, 40 and 98 Å, a calculated phonon was imaginary, at 1.5i meV. At 18, 36 and 116 Å, a calculated phonon was imaginary, at 0.4i meV. At 18, 54 and 116 Å, a calculated phonon was imaginary, at 0.6i meV. For the linear response, the crystal was first relaxed again in PBEsol, where its volume is 3.2% smaller. The moments within its atoms' spheres are 8% below the ground state's, and its net moment is 4.11 μB per formula unit, against the ground state's 4.38."]}, "run_times": {"this_property": ["PBEsol single point (4 atoms, 5×5×5 k-mesh, spin-polarised): 4 s on 4 vCPUs (AMD EPYC).", "PBEsol relaxation, 2 runs (4 atoms, spin-polarised): 9 s (8×8×8 k-mesh, 5 steps) and 15 s (15×15×15 k-mesh, 4 steps) on 4 vCPUs (AMD EPYC).", "PBEsol DFPT electron–phonon coupling with its ground state and Boltzmann resistivity, stopped early after an imaginary phonon (4 atoms, 9×9×9 k-mesh, 3×3×3 q-mesh, spin-polarised): 5.9 min on 16 vCPUs (AMD EPYC).", "PBEsol DFPT electron–phonon coupling with its ground state and Boltzmann resistivity, stopped early after an imaginary phonon, 2 runs (4 atoms, 4×4×4 q-mesh, spin-polarised): 5.2 min (8×8×8 k-mesh) and 12 min (12×12×12 k-mesh) on 60 vCPUs (Intel Xeon).", "Together these used 19 vCPU-hours."]}}